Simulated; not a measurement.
{"formula": "Na2LiVO4", "space_group": "Pmn2_1", "property": "relaxed structure and formation energy", "method": {"name": "r²SCAN", "program": "dft", "known_error": "On oxides and halides in our tests, it missed measured formation enthalpies by 0.07 eV per atom and volumes by 1% on average. Its competing phases and elements may have used any of our builds. Put on one zero, their energies agreed within 0.13 meV per atom in nine of ten, but about one magnetic run in fifty ended in another state."}, "notes": ["A learned potential took the relaxation's first steps, and DFT finished it. No distortion of lower symmetry was looked for, except any that an order of spins or orbitals brings, so the crystal may be unstable against one.", "The hull is built from a list of measured and predicted phases of these elements, in the same method. Most of those were relaxed by a learned potential and then loosely by DFT, which in a few left the potential's cell as it was.", "In our tests the cohesive energies of 22 transition metals missed by 0.4 eV per atom on average, and a compound carries its elements' errors in proportion.", "A label such as O1 counts that element's sites, in the structure's order.", "The formation energy is relative to bcc Na, bcc Li, bcc V and O₂ molecules.", "In a chromate or an alkali metal's vanadate, the gap in r²SCAN can be too wide, as four were by 15 to 23% in our tests."], "structure": {"cell": {"a": 6.536, "b": 6.069, "c": 5.307}, "sites": [["Na", "4b", 0.2459, 0.1758, 0], ["Li", "2a", 0, 0.3501, 0.489], ["V", "2a", 0, 0.6611, 0.9856], ["O", "2a", 0, 0.4094, 0.1291], ["O", "2a", 0, 0.6255, 0.6675], ["O", "4b", 0.2191, 0.8052, 0.0646]], "relaxed_in": "r²SCAN", "before_relaxation": {"source": "a calculated one from the Alexandria database", "space_group": "Pmn2_1", "cell": {"a": 6.648, "b": 6.149, "c": 5.432}, "sites": [["Na", "4b", 0.2462, 0.1759, 0], ["Li", "2a", 0, 0.3515, 0.4906], ["V", "2a", 0, 0.6618, 0.9886], ["O", "2a", 0, 0.4077, 0.1301], ["O", "2a", 0, 0.6285, 0.671], ["O", "4b", 0.2197, 0.8056, 0.0689]]}}, "values": {"formation_energy_eV_per_atom": -2.394, "energy_above_hull_meV_per_atom": 21, "cohesive_energy_eV_per_atom": 4.86, "band_gap_eV": 4.39, "gap_is_direct": false, "least_direct_gap_eV": 4.44, "density_g_per_cm3": 2.65, "volume_Å3_per_atom": 13.16, "magnetic_order": "none", "dimensions_of_bonding": 3, "is_polar": true, "nearest_neighbours_Å": {"V–O": 1.7, "Li–O": 1.92, "Na–O": 2.24}, "neighbours": {"Na": "5 O (4 at 2.24 to 2.32 and 1 at 3.01 Å) [2 more O at 3.60 to 3.63 Å]", "Li": "4 O (1 at 1.92, 1 at 1.94 and 2 at 2.10 Å) [LiO₄ tetrahedron, angles 106 to 122°]", "V": "4 O (1 at 1.70, 1 at 1.71 and 2 at 1.73 Å) [VO₄ tetrahedron]", "O1": "1 V at 1.71 Å, 1 Li at 1.94 Å and 2 Na at 2.25 Å", "O2": "1 V at 1.70 Å, 1 Li at 1.92 Å and 2 Na at 2.24 Å", "O3": "1 V at 1.73 Å, 1 Li at 2.10 Å and 3 Na (1 at 2.28, 1 at 2.32 and 1 at 3.01 Å)"}, "shortest_distances_of_other_pairs_Å": {"Na–Na": 3.21, "Na–V": 3.22, "Na–Li": 3.23, "Li–V": 3.24}, "lowest_mixture_of_other_formulas": [{"formula": "Na3VO4", "space_group": "Pmn2_1", "share_of_atoms": 0.5, "formation_energy_eV_per_atom": -2.343, "structure_is_from": "the Materials Project"}, {"formula": "NaLi2VO4", "space_group": "Pmn2_1", "share_of_atoms": 0.5, "formation_energy_eV_per_atom": -2.487, "structure_is_from": "our own calculations"}], "energy_above_that_mixture_meV_per_atom": 21}, "notes_on_the_results": {"notes": ["Through its 5 O, Na shares edges with 2 Na, 1 Li and 1 V, and corners with 4 Na (Na–O–Na 91 to 169°), 3 Li and 3 V. Through its 4 O, Li shares edges with 2 Na, and corners with 6 Na and 4 V. Through its 4 O, V shares edges with 2 Na, and corners with 6 Na and 4 Li.", "Another structure of this formula, one from our own calculations in space group Pc, lies 21 meV per atom below the crystal. That structure has a formation energy of −2.415 eV per atom and 13.0 Å³ per atom, and is listed with 16 atoms in its primitive cell. On its own mesh of k-points, that structure's gap is 4.4 eV in r²SCAN.", "No moments survive from a start with parallel spins.", "The band gap is indirect, from a point near k = (0, 0, 0.34) to the zone-boundary point k = (0.5, 0, 0.5). The least direct gap lies at a point near k = (0, 0, 0.34). Here k is in the reciprocal axes of the conventional cell."]}, "run_times": {"relaxation_and_ground_state": ["The learned potential PET-OMat, first guess at the structure, which DFT may not use (16 atoms): 5 s on 4 vCPUs (AMD EPYC).", "r²SCAN single point, 2 runs (16 atoms): 28 s (48 k-points, spin-polarised) and 34 s (180 k-points) on 4 vCPUs (Intel Xeon).", "r²SCAN relaxation (16 atoms, 48 k-points, 6 steps): 28 s on 4 vCPUs (Intel Xeon).", "r²SCAN single point with band energies (16 atoms, 48 k-points, bands at 74 k-points): 11 s on 16 vCPUs (Intel Xeon).", "r²SCAN single point with band energies (16 atoms, 48 k-points, bands at 23 k-points): 31 s on 4 vCPUs (Intel Xeon).", "Together these used 11 vCPU-minutes."]}}